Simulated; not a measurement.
{"material": "amorphous Sb₂₃Ge₉In₅Se₆₃", "nominal_atomic_percent": {"Ge": 9.0, "In": 5.0, "Sb": 23.0, "Se": 63.0}, "how_its_cells_were_made": "A learned potential (a NEP) cooled 6 melts of about 100 atoms (starting temperature 1200 K) at 0.7 K/ps, under 0.3 GPa, and another, PET-MAD, annealed them. VASP, in r²SCAN+rVV10 without spin, then relaxed each glass's atoms and volume at 0 K. The melts were cooled under a load, which was chosen to bring six trial glasses near their measured densities. So fast a quench leaves more disorder than a real glass has, and the composition may really crystallise or unmix.", "cell": "Number 6 of 6. One cell's values scatter about the glass's.", "atoms_in_the_cell": {"Ge": 9, "In": 5, "Sb": 23, "Se": 63}, "structure": {"method": "A learned potential's quench, last relaxed in r²SCAN+rVV10 by our DFT code.", "cubic_cell_side_angstrom": 14.471, "positions_angstrom": {"Ge": [[7.85, 11.47, 1.18], [14.02, 7.47, 12.81], [8.27, 10.13, 4.53], [8.89, 3.78, 14.2], [3.13, 4.72, 3.97], [3.76, 13.78, 6.58], [0.86, 9.09, 9.49], [4.35, 7.29, 8.89], [1.78, 0.78, 12.16]], "In": [[8.22, 3.03, 10.44], [5.08, 8.67, 0.69], [14.1, 4.61, 3.82], [6.46, 6.32, 11.45], [6.83, 0.72, 1.59]], "Sb": [[3.41, 8.37, 12.18], [11.85, 12.31, 3.11], [7.85, 10.38, 12.2], [10.19, 2.78, 2.99], [0.75, 0.73, 7.99], [5.15, 1.07, 12.85], [10.4, 7.66, 11.09], [11.7, 8.34, 5.2], [6.5, 3.69, 3.73], [3.1, 12.6, 9.95], [12.88, 11.48, 14.09], [1.57, 6.3, 0.94], [11.9, 5.53, 0.61], [14.44, 0.18, 0.99], [5.87, 10.55, 6.86], [11.32, 5.24, 7.08], [0.98, 4.41, 7.45], [6.36, 4.63, 7.47], [8.08, 13.73, 9.33], [11.64, 2.12, 8.27], [10.06, 14.3, 5.98], [1.12, 10.88, 3.01], [14.02, 11.47, 6.53]], "Se": [[6.05, 13.17, 6.6], [14.33, 13.01, 3.77], [11.97, 13.78, 0.61], [13.34, 9.93, 8.6], [7.03, 3.73, 12.69], [6.56, 1.35, 9.46], [6.02, 12.87, 0.77], [8.66, 12.21, 3.31], [1.63, 6.03, 5.2], [11.54, 5.26, 4.49], [1.75, 3.67, 2.35], [14.09, 5.18, 13.52], [4.38, 3.17, 5.25], [3.28, 2.49, 11.6], [11.88, 14.04, 7.9], [14.01, 6.91, 2.37], [12.53, 10.1, 1.77], [4.81, 2.07, 0.76], [5.96, 9.74, 4.38], [10.82, 4.32, 12.96], [14.2, 2.74, 5.9], [0.27, 7.06, 10.62], [9.39, 2.16, 6.86], [5.55, 7.01, 6.88], [13.63, 6.26, 7.57], [8.46, 10.55, 6.86], [0.62, 9.54, 5.23], [11.85, 8.3, 13.23], [3.29, 8.01, 2.59], [7.93, 5.05, 5.39], [5.54, 8.76, 10.32], [10.58, 1.86, 10.84], [6.58, 12.36, 10.9], [1.1, 8.74, 14.05], [9.45, 11.69, 13.89], [0.81, 13.83, 10.38], [14.28, 1.51, 13.17], [7.42, 1.28, 4.07], [8.82, 5.11, 1.63], [3.08, 14.27, 4.37], [9.71, 10.08, 10.43], [9.64, 8.44, 3.62], [2.59, 11.87, 7.46], [8.24, 5.38, 9.28], [1.8, 10.59, 11.09], [4.78, 6.13, 2.96], [11.55, 11.0, 5.66], [9.25, 1.52, 0.59], [9.66, 14.23, 11.39], [12.54, 3.17, 1.75], [3.43, 12.09, 3.56], [7.51, 9.12, 1.32], [2.39, 8.21, 7.89], [3.26, 13.7, 13.13], [11.66, 0.74, 4.13], [8.5, 7.38, 12.79], [4.79, 6.53, 13.67], [0.06, 2.66, 9.51], [10.28, 7.58, 7.27], [3.36, 1.11, 8.09], [4.31, 5.27, 10.09], [4.26, 10.42, 13.5], [0.84, 12.36, 0.11]]}}, "density": {"method": "The volume that VASP's r²SCAN+rVV10 gave after the learned potential's quench.", "known_error": "It was about 4% under the measured density in 32 chalcogenide glasses and films.", "g_per_cm3": 4.93}, "thermal_conductivity": {"method": "Calculated by the harmonic theory of Allen and Feldman, in r²SCAN+rVV10 without spin, by our plane-wave PAW DFT code. That relaxed the cell's atoms again at its volume, to 0.003 eV/Å, and found its force constants by perturbation theory, at 300 eV and Γ. They were interpolated to 4×4×4 wavevectors, with the long-ranged forces of the Born charges. A mode's diffusivity sums its couplings to the others by the heat flux, and we gave that sum's delta function a Gaussian's standard deviation of 0.36 meV, which is four spacings of the lower half of the modes. The modes have Bose–Einstein statistics, and the structure is frozen at every temperature. Anharmonicity, the long free paths of sound waves, any electrons' heat and a film's interfaces are left out.", "known_error": "It usually reads low, and it failed its check on changes. For about 35 chalcogenide glasses and films at room temperature, it gave a median of about 0.75 of the measured value, and 0.6 to 1.15 for eight in ten. Most bulk selenides read about 0.7, as did Ge₂Sb₂Te₅, the best-measured film, while one laboratory's films and two Te-rich glasses mostly read high. It followed the changes among bulk Ge–Ga–Se glasses, but among like tellurides it did worse than assuming none. Other temperatures are unchecked, and many such glasses soften or crystallise below 600 K.", "at_300_k_w_per_m_k": 0.165, "along_x_y_and_z_at_300_k_w_per_m_k": [0.166, 0.151, 0.176], "by_temperature_w_per_m_k": {"100 K": 0.148, "150 K": 0.158, "200 K": 0.162, "250 K": 0.164, "300 K": 0.165, "400 K": 0.166, "500 K": 0.166, "600 K": 0.167}}, "dielectric_response": {"method": "Perturbation theory in r²SCAN+rVV10 by our DFT code, on one shifted k-point, with the ions' part from the harmonic modes at Γ. One soft mode can dominate that part in a cell.", "known_error": "These weren't checked against measurements, and defect levels in a quenched cell's gap can inflate them. In 99 chalcogenide cells the electronic constant was a median 6% above that of a method in VASP, and the static one 9%.", "electronic_dielectric_constant": 8.47, "static_dielectric_constant": 20.3, "mean_born_charges_e": {"Ge": 2.6, "In": 3.07, "Sb": 3.09, "Se": -1.74}}, "run_times": ["r²SCAN+rVV10 relaxation, perturbation theory with a field and Allen–Feldman sums in our DFT code (100 atoms): 1,081 s on 16 vCPUs (AMD EPYC)."]}